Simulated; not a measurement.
{"formula": "Sr2Ca2MnFe3O12", "space_group": "Pm", "property": "electric field gradients and quadrupole couplings", "method": {"name": "r²SCAN+U (U = 1.7 eV on Mn and 2.5 eV on Fe)", "program": "dft", "known_error": "In our tests on 74 crystals, none a known magnet or with a U, 83 quadrupole couplings lay typically 10% from the measured ones, but small ones can be far off, and in four salts with nearly degenerate d orbitals Fe's Mössbauer splittings were mostly 1.6 to 3 times too large."}, "notes": ["The gradients are for atoms at rest. Vzz is the tensor's principal value of largest size. A coupling is the size of eQVzz/h, for the isotope's tabulated quadrupole moment Q (Stone, IAEA, INDC(NDS)-0833, 2021). A site's number counts its element's sites in the structure's order.", "The gradients are those of the magnetic state, whose order, uneven filling of the orbitals or slight distortion can give a site a gradient or an asymmetry that the structure's symmetry forbids. Where it makes a site's atoms differ, the largest is given. An NQR line leaves out the hyperfine field of that order, which would split it.", "The remaining notes are on the crystal's structure and ground state.", "r²SCAN+U can choose the wrong magnetic order, or give one to a crystal that really has none."], "caution": "The crystal's structure or ground state is in some doubt; see the notes after the results.", "structure": {"cell": {"a": 7.635, "b": 7.573, "c": 7.625, "beta": 89.95}, "sites": [["Sr", "1a", -0.0105, 0, 0.0018], ["Sr", "1a", 0.4898, 0, 0.0018], ["Sr", "1b", 0, 0.5, 0], ["Sr", "1b", 0.5075, 0.5, 0.5002], ["Ca", "1a", -0.0024, 0, 0.5012], ["Ca", "1a", 0.4961, 0, 0.5014], ["Ca", "1b", 0.0183, 0.5, 0.4989], ["Ca", "1b", 0.4915, 0.5, 0.0006], ["Mn", "2c", 0.2495, 0.2496, 0.2527], ["Fe", "2c", 0.2493, 0.2497, 0.749], ["Fe", "2c", 0.7486, 0.2504, 0.2533], ["Fe", "2c", 0.7485, 0.2504, 0.7488], ["O", "1a", 0.2812, 0, 0.276], ["O", "1a", 0.2714, 0, 0.7275], ["O", "1a", 0.7251, 0, 0.2312], ["O", "1a", 0.7306, 0, 0.773], ["O", "1b", 0.22, 0.5, 0.24], ["O", "1b", 0.231, 0.5, 0.7632], ["O", "1b", 0.7808, 0.5, 0.284], ["O", "1b", 0.7762, 0.5, 0.7165], ["O", "2c", 0.0007, 0.2224, 0.2743], ["O", "2c", 0.2656, 0.2681, 0.5], ["O", "2c", 0.2324, 0.2337, 0.0021], ["O", "2c", 0.4976, 0.2807, 0.2302], ["O", "2c", 0.5013, 0.2741, 0.7709], ["O", "2c", 0.7622, 0.2737, 0.999], ["O", "2c", 0.724, 0.2178, 0.5027], ["O", "2c", 0.9971, 0.2295, 0.7275]], "relaxed_in": "r²SCAN+U (U = 1.7 eV on Mn and 2.5 eV on Fe)", "starting_structure": "a calculated one from the Materials Project"}, "values": {"sites": {"Sr1": {"Vzz_1e21_V_per_m2": 1.8, "asymmetry": 0.61, "isotope": "87Sr", "quadrupole_coupling_size_MHz": 13.3, "highest_NQR_line_MHz": 2.15}, "Sr2": {"Vzz_1e21_V_per_m2": 3.48, "asymmetry": 0.27, "isotope": "87Sr", "quadrupole_coupling_size_MHz": 25.7, "highest_NQR_line_MHz": 4.25}, "Sr3": {"Vzz_1e21_V_per_m2": -5.8, "asymmetry": 0.05, "isotope": "87Sr", "quadrupole_coupling_size_MHz": 42.7, "highest_NQR_line_MHz": 7.12}, "Sr4": {"Vzz_1e21_V_per_m2": 1.54, "asymmetry": 0.72, "isotope": "87Sr", "quadrupole_coupling_size_MHz": 11.4, "highest_NQR_line_MHz": 1.82}, "Ca1": {"Vzz_1e21_V_per_m2": 3.43, "asymmetry": 0.06, "isotope": "43Ca", "quadrupole_coupling_size_MHz": 3.38, "highest_NQR_line_MHz": 0.725}, "Ca2": {"Vzz_1e21_V_per_m2": -3.05, "asymmetry": 0.0, "isotope": "43Ca", "quadrupole_coupling_size_MHz": 3.01, "highest_NQR_line_MHz": 0.645}, "Ca3": {"Vzz_1e21_V_per_m2": 2.12, "asymmetry": 0.23, "isotope": "43Ca", "quadrupole_coupling_size_MHz": 2.1, "highest_NQR_line_MHz": 0.447}, "Ca4": {"Vzz_1e21_V_per_m2": 3.82, "asymmetry": 0.02, "isotope": "43Ca", "quadrupole_coupling_size_MHz": 3.76, "highest_NQR_line_MHz": 0.807}, "Mn": {"Vzz_1e21_V_per_m2": 0.96, "asymmetry": 0.58, "Vzz_axis": "at 83° to its shortest bond (to O)", "isotope": "55Mn", "quadrupole_coupling_size_MHz": 7.63, "highest_NQR_line_MHz": 2.16}, "Fe1": {"Vzz_1e21_V_per_m2": 1.07, "asymmetry": 0.63}, "Fe2": {"Vzz_1e21_V_per_m2": 0.6, "asymmetry": 0.42}, "Fe3": {"Vzz_1e21_V_per_m2": 0.28, "asymmetry": 0.59}, "O1": {"Vzz_1e21_V_per_m2": 10.5, "asymmetry": 0.18, "isotope": "17O", "quadrupole_coupling_size_MHz": 6.52, "highest_NQR_line_MHz": 1.94}, "O2": {"Vzz_1e21_V_per_m2": 12.3, "asymmetry": 0.07, "isotope": "17O", "quadrupole_coupling_size_MHz": 7.58, "highest_NQR_line_MHz": 2.27}, "O3": {"Vzz_1e21_V_per_m2": 12.8, "asymmetry": 0.06, "isotope": "17O", "quadrupole_coupling_size_MHz": 7.94, "highest_NQR_line_MHz": 2.38}, "O4": {"Vzz_1e21_V_per_m2": 13.6, "asymmetry": 0.04, "isotope": "17O", "quadrupole_coupling_size_MHz": 8.4, "highest_NQR_line_MHz": 2.52}, "O5": {"Vzz_1e21_V_per_m2": 10.8, "asymmetry": 0.1, "isotope": "17O", "quadrupole_coupling_size_MHz": 6.68, "highest_NQR_line_MHz": 2.0}, "O6": {"Vzz_1e21_V_per_m2": 12.5, "asymmetry": 0.12, "isotope": "17O", "quadrupole_coupling_size_MHz": 7.76, "highest_NQR_line_MHz": 2.32}, "O7": {"Vzz_1e21_V_per_m2": 12.3, "asymmetry": 0.08, "isotope": "17O", "quadrupole_coupling_size_MHz": 7.64, "highest_NQR_line_MHz": 2.29}, "O8": {"Vzz_1e21_V_per_m2": 13.1, "asymmetry": 0.09, "isotope": "17O", "quadrupole_coupling_size_MHz": 8.13, "highest_NQR_line_MHz": 2.43}, "O9": {"Vzz_1e21_V_per_m2": 11.6, "asymmetry": 0.06, "isotope": "17O", "quadrupole_coupling_size_MHz": 7.21, "highest_NQR_line_MHz": 2.16}, "O10": {"Vzz_1e21_V_per_m2": 11.9, "asymmetry": 0.09, "isotope": "17O", "quadrupole_coupling_size_MHz": 7.38, "highest_NQR_line_MHz": 2.21}, "O11": {"Vzz_1e21_V_per_m2": 11.8, "asymmetry": 0.04, "isotope": "17O", "quadrupole_coupling_size_MHz": 7.31, "highest_NQR_line_MHz": 2.19}, "O12": {"Vzz_1e21_V_per_m2": 11.8, "asymmetry": 0.11, "isotope": "17O", "quadrupole_coupling_size_MHz": 7.29, "highest_NQR_line_MHz": 2.18}, "O13": {"Vzz_1e21_V_per_m2": 12.8, "asymmetry": 0.08, "isotope": "17O", "quadrupole_coupling_size_MHz": 7.9, "highest_NQR_line_MHz": 2.37}, "O14": {"Vzz_1e21_V_per_m2": 12.7, "asymmetry": 0.1, "isotope": "17O", "quadrupole_coupling_size_MHz": 7.85, "highest_NQR_line_MHz": 2.35}, "O15": {"Vzz_1e21_V_per_m2": 12.8, "asymmetry": 0.02, "isotope": "17O", "quadrupole_coupling_size_MHz": 7.94, "highest_NQR_line_MHz": 2.38}, "O16": {"Vzz_1e21_V_per_m2": 12.5, "asymmetry": 0.02, "isotope": "17O", "quadrupole_coupling_size_MHz": 7.76, "highest_NQR_line_MHz": 2.33}}}, "ground_state": {"method": "r²SCAN+U", "program": "dft", "energy_above_hull_meV_per_atom": 26, "magnetic_order": "ferromagnetic"}, "notes_on_the_results": {"notes": ["By Löwdin's projections, Mn's d orbitals hold 4.98 electrons, and dxy + dx²−y² − (dxz + dyz)/2 − dz² is +0.04, with z along the axis of Vzz. These counts move charge from anions to cations, so they compare only between sites with like neighbours, and to about 0.03 electron. A positive imbalance makes Vzz more positive, but uneven p orbitals, which aren't counted, often outweigh it.", "At Sr1, Sr2, Sr3, Sr4, Ca1, Ca2, Ca3, Ca4, Fe1, Fe2, Fe3, O1, O2, O3, O4, O5, O6, O7, O8, O9, O10, O11, O12, O13, O14, O15 and O16, a coarser mesh of k-points may change the gradient by up to a quarter, or by 0.04 × 10²¹ V/m² where it is small.", "The remaining notes are on the crystal's structure and ground state.", "The electrons with a U may settle in several states, and this is the lowest that a search found in this cell.", "The crystal comes out as a metal with its U, which suits insulators: a U favours moments, and an order of charges or orbitals that would open a gap can be missed."]}, "run_times": {"this_property": ["r²SCAN+U single point with electric field gradients, 2 runs (40 atoms, spin-polarised): 2.8 min (128 k-points) and 6.6 min (250 k-points) on 16 vCPUs (AMD EPYC).", "r²SCAN+U single point (40 atoms, 200 k-points, spin-polarised): 5.6 min on 16 vCPUs (AMD EPYC).", "Together these used 4.0 vCPU-hours."]}}